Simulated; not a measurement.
{"formula": "Sr2Ca2MnFe3O12", "space_group": "Pm", "property": "relaxed structure and formation energy", "method": {"name": "r²SCAN+U (U = 1.7 eV on Mn and 2.5 eV on Fe)", "program": "dft", "known_error": "On oxides and halides with a U in our tests, it missed measured formation enthalpies by 0.03 eV per atom and volumes by 1% on average. Its competing phases and elements may have used any of our builds. Put on one zero, their energies agreed within 0.13 meV per atom in nine of ten, but about one magnetic run in fifty ended in another state."}, "notes": ["DFT took every step of the relaxation. No distortion of lower symmetry was looked for, except any that an order of spins or orbitals brings, so the crystal may be unstable against one.", "The hull is built from a list of measured and predicted phases of these elements, in the same method. Most of those were relaxed by a learned potential and then loosely by DFT, which in a few left the potential's cell as it was.", "The energies of the metals with a U, and of O₂, F₂ and Cl₂, each have a shift that is fitted to measured formation enthalpies.", "The states at the Fermi level are averaged over about 0.1 eV.", "A label such as Sr1 counts that element's sites, in the structure's order.", "The formation energy is relative to fcc Sr (ferromagnetic in r²SCAN, unlike the real metal; the moments lower that metal by about 8 meV per Sr atom), fcc Ca, Mn's fitted energy, Fe's fitted energy and O₂'s fitted energy.", "r²SCAN+U can choose the wrong magnetic order, or give one to a crystal that really has none."], "caution": "Some of these results are doubtful; see the notes after them.", "structure": {"cell": {"a": 7.635, "b": 7.573, "c": 7.625, "beta": 89.95}, "sites": [["Sr", "1a", -0.0105, 0, 0.0018], ["Sr", "1a", 0.4898, 0, 0.0018], ["Sr", "1b", 0, 0.5, 0], ["Sr", "1b", 0.5075, 0.5, 0.5002], ["Ca", "1a", -0.0024, 0, 0.5012], ["Ca", "1a", 0.4961, 0, 0.5014], ["Ca", "1b", 0.0183, 0.5, 0.4989], ["Ca", "1b", 0.4915, 0.5, 0.0006], ["Mn", "2c", 0.2495, 0.2496, 0.2527], ["Fe", "2c", 0.2493, 0.2497, 0.749], ["Fe", "2c", 0.7486, 0.2504, 0.2533], ["Fe", "2c", 0.7485, 0.2504, 0.7488], ["O", "1a", 0.2812, 0, 0.276], ["O", "1a", 0.2714, 0, 0.7275], ["O", "1a", 0.7251, 0, 0.2312], ["O", "1a", 0.7306, 0, 0.773], ["O", "1b", 0.22, 0.5, 0.24], ["O", "1b", 0.231, 0.5, 0.7632], ["O", "1b", 0.7808, 0.5, 0.284], ["O", "1b", 0.7762, 0.5, 0.7165], ["O", "2c", 0.0007, 0.2224, 0.2743], ["O", "2c", 0.2656, 0.2681, 0.5], ["O", "2c", 0.2324, 0.2337, 0.0021], ["O", "2c", 0.4976, 0.2807, 0.2302], ["O", "2c", 0.5013, 0.2741, 0.7709], ["O", "2c", 0.7622, 0.2737, 0.999], ["O", "2c", 0.724, 0.2178, 0.5027], ["O", "2c", 0.9971, 0.2295, 0.7275]], "relaxed_in": "r²SCAN+U (U = 1.7 eV on Mn and 2.5 eV on Fe)", "before_relaxation": {"source": "a calculated one from the Materials Project", "space_group": "Pm", "cell": {"a": 7.75, "b": 7.735, "c": 7.75, "beta": 90}, "sites": [["Sr", "1a", 0, 0, 0], ["Sr", "1a", 0.4997, 0, 0], ["Sr", "1b", 0, 0.5, 0], ["Sr", "1b", 0.4997, 0.5, 0.4996], ["Ca", "1a", 0, 0, 0.4996], ["Ca", "1a", 0.4997, 0, 0.4996], ["Ca", "1b", 0, 0.5, 0.4996], ["Ca", "1b", 0.4997, 0.5, 0], ["Mn", "2c", 0.2498, 0.25, 0.2504], ["Fe", "2c", 0.2499, 0.25, 0.7491], ["Fe", "2c", 0.7498, 0.25, 0.2504], ["Fe", "2c", 0.7498, 0.25, 0.7492], ["O", "1a", 0.2499, 0, 0.2524], ["O", "1a", 0.2499, 0, 0.7473], ["O", "1a", 0.7498, 0, 0.2523], ["O", "1a", 0.7498, 0, 0.7473], ["O", "1b", 0.2498, 0.5, 0.2499], ["O", "1b", 0.2498, 0.5, 0.7496], ["O", "1b", 0.7498, 0.5, 0.25], ["O", "1b", 0.7498, 0.5, 0.7496], ["O", "2c", 0.0023, 0.25, 0.2524], ["O", "2c", 0.2487, 0.2488, 0.4974], ["O", "2c", 0.251, 0.2512, 0.0022], ["O", "2c", 0.4974, 0.25, 0.25], ["O", "2c", 0.5006, 0.25, 0.7496], ["O", "2c", 0.7487, 0.2512, 0.999], ["O", "2c", 0.751, 0.2488, 0.5006], ["O", "2c", 0.9991, 0.25, 0.7473]]}}, "values": {"formation_energy_eV_per_atom": -2.289, "energy_above_hull_meV_per_atom": 26, "band_gap_eV": 0.0, "states_at_fermi_level_per_eV_per_atom": 0.11, "unenhanced_sommerfeld_coefficient_mJ_per_K2_per_mol_of_atoms": 0.26, "density_g_per_cm3": 5.05, "volume_Å3_per_atom": 11.02, "magnetic_order": "ferromagnetic", "kind_of_order_is_decided_in_this_method": true, "net_moment_μB_per_formula_unit": 15.0, "dimensions_of_bonding": 3, "is_polar": true, "nearest_neighbours_Å": {"Mn–O": 1.89, "Fe–O": 1.9, "Ca–O": 2.38, "Sr–O": 2.49}, "neighbours": {"Sr1, Sr2 and Sr3": "12 O at 2.49 to 3.06 Å [SrO₁₂ cuboctahedron]", "Sr4": "12 O at 2.55 to 2.96 Å [SrO₁₂ cuboctahedron]", "Ca1 and Ca2": "12 O at 2.38 to 2.97 Å [CaO₁₂ cuboctahedron]", "Ca3 and Ca4": "10 O at 2.41 to 2.83 Å [2 more O at 3.07 to 3.10 Å]", "Mn": "6 O (1 at 1.89, 2 at 1.91 and 3 at 1.92 Å) [MnO₆ octahedron]", "Fe1, Fe2 and Fe3": "6 O at 1.90 to 1.95 Å [FeO₆ octahedron]", "O1": "2 Mn at 1.91 Å (162° apart), 2 Ca at 2.38 and 2.76 Å and 2 Sr at 2.63 and 3.06 Å", "O2 and O6": "2 Fe at 1.90 to 1.91 Å (166 to 169° apart), 2 Ca at 2.43 to 2.71 Å and 2 Sr (1 at 2.52 to 2.68 and 1 at 2.91 to 3.00 Å)", "O3, O4 and O16": "2 Fe at 1.91 to 1.94 Å (165 to 167° apart), 2 Sr at 2.51 to 2.92 Å and 2 Ca at 2.45 to 2.93 Å", "O5": "2 Mn at 1.91 Å (165° apart), 2 Sr at 2.49 and 2.96 Å and 2 Ca at 2.50 and 2.76 Å", "O7 and O8": "2 Fe at 1.92 Å (160 to 161° apart), 1 Ca at 2.45 to 2.48 Å and 2 Sr at 2.63 to 2.76 Å", "O9 and O12": "1 Mn at 1.92 Å, 1 Fe at 1.94 Å (Mn–O–Fe 163 to 164°), 2 Ca (1 at 2.41 and 1 at 2.72 to 2.97 Å) and 2 Sr at 2.65 to 2.97 Å", "O10": "1 Mn at 1.89 Å, 1 Fe at 1.91 Å (Mn–O–Fe 169°), 1 Sr at 2.55 Å and 3 Ca (1 at 2.58, 1 at 2.69 and 1 at 2.88 Å)", "O11": "1 Mn at 1.92 Å, 1 Fe at 1.94 Å (Mn–O–Fe 169°), 3 Sr (1 at 2.56, 1 at 2.64 and 1 at 2.69 Å) and 1 Ca at 2.83 Å", "O13": "2 Fe at 1.90 and 1.94 Å (165° apart), 2 Ca at 2.45 and 2.92 Å and 2 Sr at 2.68 and 2.72 Å", "O14": "2 Fe at 1.92 and 1.95 Å (168° apart), 3 Sr (1 at 2.50, 1 at 2.70 and 1 at 2.94 Å) and 1 Ca at 2.69 Å", "O15": "2 Fe at 1.90 and 1.93 Å (161° apart), 2 Ca at 2.40 and 2.66 Å and 1 Sr at 2.70 Å"}, "shortest_distances_of_other_pairs_Å": {"Ca–Mn": 3.2, "Ca–Fe": 3.22, "Sr–Fe": 3.24, "Sr–Mn": 3.26, "Sr–Ca": 3.73, "Fe–Fe": 3.78, "Mn–Mn": 3.78, "Mn–Fe": 3.78, "Sr–Sr": 3.79, "Ca–Ca": 3.79}, "lowest_mixture_of_other_formulas": [{"formula": "SrFeO3", "space_group": "Pm-3m", "share_of_atoms": 0.5, "formation_energy_eV_per_atom": -2.236, "structure_is_from": "the Materials Project"}, {"formula": "CaFeO3", "space_group": "Pnma", "share_of_atoms": 0.25, "formation_energy_eV_per_atom": -2.231, "structure_is_from": "the Materials Project"}, {"formula": "Ca2Mn3O8", "space_group": "C2/m", "share_of_atoms": 0.163, "formation_energy_eV_per_atom": -2.432, "structure_is_from": "the Materials Project"}, {"formula": "Ca2MnO4", "space_group": "I4_1/acd", "share_of_atoms": 0.087, "formation_energy_eV_per_atom": -2.784, "structure_is_from": "the Materials Project"}], "energy_above_that_mixture_meV_per_atom": 26}, "notes_on_the_results": {"notes": ["Through its 12 O, each Sr shares faces with 0 to 4 Sr, 2 to 5 Ca, 2 Mn and 6 Fe, an edge with 0 to 1 Ca, and corners with 0 to 8 Sr and 4 to 12 Ca. Through its 10 to 12 O, each Ca shares faces with 2 to 5 Sr, 0 to 4 Ca, 2 Mn and 2 to 6 Fe, edges with 0 to 1 Sr and 0 to 4 Fe, and corners with 4 to 12 Sr and 0 to 6 Ca. Through its 6 O, Mn shares faces with 4 Sr and 4 Ca, and corners with 2 Mn (Mn–O–Mn 162 to 165°) and 4 Fe. Through its 6 O, Fe1 shares faces with 4 Sr and 4 Ca, and corners with 2 Mn and 4 Fe (Fe–O–Fe 165 to 169°). Through its 6 O, Fe2 shares faces with 4 Sr and 2 Ca, edges with 2 Ca, and corners with 2 Mn and 4 Fe (Fe–O–Fe 160 to 168°). Through its 6 O, Fe3 shares faces with 4 Sr and 2 Ca, edges with 2 Ca, and corners with 6 Fe (Fe–O–Fe 161 to 168°).", "Started from a learned potential's guess instead, DFT ends with 26 of the 40 atoms over 0.15 Å from the places that are given, by up to 0.55 Å for O. That is 48 meV lower for all 40 atoms together, though on another k-mesh.", "No other structure of this formula was found to lie lower.", "Occupations of the d shells' natural orbitals, out of 1 for each spin, with U = 2.5 eV on Fe and 1.7 eV on Mn: Mn, majority 0.99 × 3, 0.56, 0.51 and minority 0.28, 0.27, 0.14, 0.13 × 2; Fe1, majority 1.00 × 3, 0.89, 0.86 and minority 0.30, 0.29, 0.17, 0.16 × 2; Fe2, majority 1.00 × 3, 0.89, 0.86 and minority 0.30, 0.29, 0.17, 0.15 × 2; Fe3, majority 1.00 × 3, 0.85, 0.84 and minority 0.31 × 2, 0.18, 0.17 × 2.", "The electrons with a U may settle in several states, and this is the lowest that a search found in this cell.", "The crystal comes out as a metal with its U, which suits insulators: a U favours moments, and an order of charges or orbitals that would open a gap can be missed."]}, "run_times": {"relaxation_and_ground_state": ["The learned potential PET-OMat, first guess at the structure, which DFT may not use (40 atoms): 13 s on 4 vCPUs (AMD EPYC).", "r²SCAN+U single point, 24 runs (40 atoms, spin-polarised): from 28 s to 2.5 min (both of those: 16 k-points, light settings) on 4 vCPUs, summing to 33 min.", "r²SCAN+U single point, 2 runs (40 atoms, 200 k-points, spin-polarised): 1.9 to 2.4 min each on 16 vCPUs (AMD EPYC).", "r²SCAN+U search for the lowest filling of the orbitals, 4 runs (40 atoms, 8 k-points, spin-polarised, light settings): 34 s to 18 min each on 4 vCPUs, summing to 22 min.", "r²SCAN+U search for the lowest filling of the orbitals (80 atoms, 4 k-points, spin-polarised, light settings): 10 min on 16 vCPUs (AMD EPYC).", "r²SCAN+U relaxation, 3 runs (40 atoms, spin-polarised): from 73 s (36 k-points, 7 steps) to 3.5 min (96 k-points, 4 steps) on 16 vCPUs, summing to 7.7 min.", "r²SCAN+U single point, 118 runs: from 18 s (40 atoms, 16 k-points, spin-polarised, light settings) to 5.3 min (80 atoms, 100 k-points, spin-polarised) on 16 vCPUs, summing to 2.4 h.", "r²SCAN+U relaxation, 8 runs (spin-polarised): from 2.8 min (40 atoms, 96 k-points, 5 steps) to 8.6 min (80 atoms, 48 k-points, 6 steps) on 16 vCPUs, summing to 41 min.", "r²SCAN+U single point with band energies, 2 runs (40 atoms, 200 k-points, spin-polarised): 3.0 min (bands at 10 k-points) and 4.7 min (bands at 134 k-points) on 16 vCPUs (AMD EPYC).", "Together these used 60 vCPU-hours."]}}